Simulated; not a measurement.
{"formula": "YFe3", "space_group": "R-3m", "property": "magnetic moments under pressure", "method": {"name": "r²SCAN, from cells of slightly less and more volume with the shape and atoms relaxed, at 0 K", "program": "dft", "known_error": "In our tests of r²SCAN on three strongly magnetic metals, the net moment's fall with pressure was within 12% of the measured one in two of them, but three times too small in YFe₂, and in 29 crystals whose d ln m/d ln V was 1 or more, another meta-GGA found no magnetic order in half, and typically differed by a factor of two in the rest."}, "notes": ["The remaining notes are on the crystal's structure and ground state.", "r²SCAN puts the magnetic metals Cr, Fe and Co too low in energy beside many of their compounds, so one that has been made can seem unstable, most of all where that element is among its competing phases.", "r²SCAN can give a metal moments that are too large, or that the real one lacks, and can choose the wrong order."], "structure": {"cell": {"a": 5.188, "c": 24.366}, "sites": [["Y", "3a", 0, 0, 0], ["Y", "6c", 0, 0, 0.1421], ["Fe", "3b", 0, 0, 0.5], ["Fe", "6c", 0, 0, 0.3325], ["Fe", "18h", 0.1653, 0.8347, 0.4136]], "relaxed_in": "r²SCAN", "starting_structure": "a calculated one from the Materials Project"}, "values": {"log_moment_slope_with_log_volume": 0.75, "hydrostatic_bulk_modulus_GPa": 106}, "ground_state": {"method": "r²SCAN", "program": "dft", "energy_above_hull_meV_per_atom": 28, "magnetic_order": "ferrimagnetic"}, "notes_on_the_results": {"notes": ["With 2% less and more volume (steps of 0.02 in ln V), and the shape and atoms relaxed, in the same magnetic order, the pressure changes by +2.21 and −2.03 GPa, which is a bulk modulus of 106 GPa. Each 1% of volume changes a by 0.36% and c by 0.28%.", "The integral of the spin density's size, which is 2.41 μB per atom, changes by −1.50% when squeezed and by +1.48% when stretched, so d ln m/d ln V is 0.75. The net moment changes by −0.063 and +0.065 μB per formula unit."]}, "run_times": {"this_property": ["r²SCAN relaxation in a fixed cell, 5 runs (12 atoms, 500 k-points, spin-polarised): from 18 s (1 step) to 50 s (4 steps) on 16 vCPUs (AMD EPYC), summing to 2.6 min."]}}